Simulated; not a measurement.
{"formula": "MgHgS2", "space_group": "P3m1", "property": "point defect", "of": {"defect": "Hg on Mg's site"}, "method": {"name": "HSE06 supercell at one k-point, with the atoms held where r²SCAN left them after a search in PBEsol, and corrected for its size", "program": "VASP 6.6.1, with our DFT code for the band gap and the permittivities, and pydefect 0.10.1 for the correction"}, "notes": ["Charges from +4 to −2 were calculated, in a supercell of 48 atoms whose images lie 10.6 Å apart. There, at one mean-value k-point, away from Γ, VASP relaxed 23 defect structures with PBEsol, and then, with r²SCAN, the best at each charge that the defect held. A relaxation stops, often at its first step in the second functional, once it is predicted to gain under 4 meV more in the first or 8 meV in the second, and that gain is counted. One that runs out of steps may have up to 50 meV left. The size correction (after Kumagai and Oba) uses a static permittivity of 10.0 to 12.1 by axis.", "An electron that might trap itself beside it wasn't sought. This Hg has no valence electron left to give once the defect's charge is 0, so at +4 the further holes are on the host's atoms. Only the nearest neighbours are listed, so longer bonds may be left out."], "caution": "Some of these results are doubtful; see the notes after them.", "structure": {"cell": {"a": 4.108, "c": 6.66}, "sites": [["Mg", "1a", 0, 0, 0], ["Hg", "1b", "1/3", "2/3", 0.4892], ["S", "1a", 0, 0, 0.6309], ["S", "1b", "1/3", "2/3", 0.105]], "relaxed_in": "r²SCAN", "starting_structure": "a calculated one from the Open Quantum Materials Database"}, "values": {"host_band_gap_eV": 1.73, "stable_charges": [4, 0], "further_charges_may_be_stable": true, "transition_levels": [{"charges": "+4/0", "above_valence_band_eV": 0.09, "below_conduction_band_eV": 1.64}]}, "ground_state": {"method": "r²SCAN", "program": "our DFT code", "energy_above_hull_meV_per_atom": 40, "magnetic_order": "none"}, "notes_on_the_results": {"notes": ["VASP then ran HSE06 on five of the defect's structures and on the perfect cell, with the atoms held. Those are the states that were stable in r²SCAN or might become so, and the hybrid hasn't tested any other charge. The valence-band top is the perfect cell's highest level, moved by r²SCAN's step from its k-point to the true top, and the gap of 1.7 eV is HSE06's by our DFT code. These values leave out spin–orbit coupling, which narrows the ground state's gap by 0.03 eV.", "As the Fermi level rises through the gap, the defect's charge goes from +4 to 0. (+4/0) lies 0.09 eV above the valence-band top and 1.64 eV below the conduction-band bottom. It takes more than one electron at once, and there the charge +3 lies 0.53 eV higher, +2 lies 0.13 eV higher and +1 lies at most 0.09 eV higher (which is what a free hole adds to the charge of 0), so the size of any negative U isn't known. No negative state was found to be stable in the gap.", "Counting from the valence-band top, the study from r²SCAN's energies, in the same gap, has (+4/0) at 0.03 eV.", "At a charge of 0, it has 4 S at 2.59 Å, where Mg had 4 S at 2.47 Å. At a charge of +4, it has 2 S at 2.37 Å, where Mg had 4 S at 2.47 Å (of which 2 S are now 3.05 to 3.51 Å away), and lies 1.0 Å off the site, and one S atom has moved 2.1 Å off its site, and two S have formed a bond of 2.09 Å.", "That near the valence-band top, and at so high a charge, (+4/0) may not lie in the gap at all, given the error of the correction for the cell's size.", "The remaining notes are on the crystal's structure and ground state.", "Another structure of this formula, one from Alexandria in space group Pna2_1, lies 5 meV per atom below the crystal.", "Without spin–orbit coupling, a narrow gap in r²SCAN of a compound of Sb, Te, Hg or Tl can be too wide as well as too narrow."], "on_the_method": {"known_error": "This sort of defect wasn't checked systematically, but donors' levels deeper than 0.1 eV were 0.3 eV from measured ones on average, and anion vacancies' 0.5 eV."}}, "run_times": {"this_property": ["Our DFT code, r²SCAN single point (4 atoms, 144 k-points): 5 s on 4 vCPUs (Intel Xeon).", "Our DFT code, HSE06 single point (4 atoms, 196 k-points): 22 s on 16 vCPUs (Intel Xeon).", "Our DFT code, r²SCAN single point with band energies (4 atoms, 240 k-points, bands at 4 k-points): 5 s on 4 vCPUs (Intel Xeon).", "Our DFT code, r²SCAN DFPT Γ-point phonons, permittivity and Born charges with their ground state (4 atoms, 288 k-points, 1,125-point k-mesh for the density and further k-points of its own for the field's response): 25 s on 16 vCPUs (AMD EPYC).", "pydefect, finite-size charge corrections, 27 runs: 2 to 6 s each on 4 vCPUs, summing to 63 s.", "Its runs, timed or not, include those on the perfect crystal, and the semilocal search for the defect's structures."]}}